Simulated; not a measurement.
{"formula": "BaAgP3O9", "space_group": "P2_12_12_1", "property": "point defect", "of": {"defect": "O vacancy", "site": ["O", "4a", 0.1886, 0.6994, 0.1287]}, "method": {"name": "r²SCAN supercell at one k-point, searched from several starting structures in PBEsol, corrected for its size, and set against HSE06's band edges", "program": "VASP 6.6.1, with our DFT code for the band edges and the permittivity, and pydefect 0.10.1 for the correction", "known_error": "Seven anion vacancies' levels were 0.6 eV from measured ones on average; formation energies were 0.5 eV off for Schottky and Frenkel pairs, nearly all in halides, and a like calculation of neutral oxygen vacancies was 0.8 eV off."}, "notes": ["O₂ is taken as no richer than at 1000 K and 1 bar, and all else is at 0 K.", "The remaining notes are on the crystal's structure and ground state.", "r²SCAN puts Cu's and Ag's filled d levels too high, so such a compound's gap is typically 0.8 to 1.5 eV too narrow, and can close."], "caution": "Some of these results are doubtful; see the notes after them.", "values": {"host_band_gap_eV": 5.13, "stable_charges": [0], "further_charges_may_be_stable": true, "transition_levels": [], "formation_energy_with_fermi_level_at_valence_band_top_eV": {"0": 2.2}, "formation_energy_with_fermi_level_in_mid_gap_eV": 2.2, "growth_for_these_energies": {"favours_the_defect": "most", "chemical_potentials_from_elements_at_0_K_eV": {"O": -2.03}, "in_equilibrium_with": ["elemental Ag", "solid Ba₂P₆O₁₇ from the Materials Project"]}, "opposite_growth": {"chemical_potentials_from_elements_at_0_K_eV": {"O": -1.1}, "in_equilibrium_with": ["O₂ gas at 1000 K and 1 bar"], "adds_to_formation_energy_eV": 0.93}}, "structure": {"cell": {"a": 5.91, "b": 11.113, "c": 12.358}, "sites": [["Ag", "4a", 0.1029, 0.0166, 0.3665], ["Ba", "4a", 0.0958, 0.3904, 0.4187], ["P", "4a", 0.0896, 0.2956, 0.6854], ["P", "4a", 0.1055, 0.6537, 0.6432], ["P", "4a", 0.1113, 0.9138, 0.6317], ["O", "4a", -0.0075, 0.0627, 0.9308], ["O", "4a", 0.0139, 1.001, 0.5526], ["O", "4a", 0.0837, 0.1797, 0.763], ["O", "4a", 0.0766, 0.4021, 0.7732], ["O", "4a", 0.1062, 0.7815, 0.5806], ["O", "4a", 0.1154, 0.7979, 0.886], ["O", "4a", 0.1633, 0.0587, 0.1796], ["O", "4a", 0.1733, 0.3673, 0.1978], ["O", "4a", 0.1886, 0.6994, 0.1287]], "relaxed_in": "r²SCAN", "starting_structure": "a measured one from the Crystallography Open Database"}, "ground_state": {"method": "r²SCAN", "program": "our DFT code", "energy_above_hull_meV_per_atom": 0, "magnetic_order": "none"}, "notes_on_the_results": {"notes": ["Charges from +2 to 0 were calculated, in a supercell of 112 atoms whose images lie 11.8 Å apart. There, at one mean-value k-point, away from Γ, VASP relaxed six defect structures with PBEsol, and then, with r²SCAN, the best at each charge that the defect held. A relaxation stops, often at its first step in the second functional, once it is predicted to gain under 4 meV more in the first or 8 meV in the second, and that gain is counted. One that runs out of steps may have up to 50 meV left. The size correction (after Kumagai and Oba) uses a static permittivity of 6.3 to 7.2 by axis. Of two sites it is on the one that is lowest at a charge of +2, by 0.06 eV in PBEsol. Its other charges were started only there, and on another site its levels may differ. Of the nine sites that O has, only three were calculated.", "Aligned by the mean electrostatic potential, HSE06's valence-band top lies 1.03 eV below r²SCAN's, and its conduction-band bottom 0.46 eV above r²SCAN's, whose gap is 3.65 eV with the supercell's settings. Unless it is said below, a deep level stays put while those edges move, so its depth changes by that edge's shift.", "The defect is neutral at every Fermi level, with no level in the gap.", "At a charge of 0, its nearest P (at first 1.49 Å away) moves about 0.25 Å inwards.", "It didn't settle on every site, so a lower one may have been missed. No run was made at a negative charge, since the search stops where PBEsol shows no level of the defect's own for more electrons, so such a state isn't ruled out.", "At a charge of +2, the P that has lost its O may regain a fourth bond by sharing an anion from nearby. Two thirds of such vacancies relaxed to that form in our runs, but no starting structure had it, and this one may have missed it. Of eight that missed it and were repeated in a larger supercell, two reached it there, in zircon-type YVO₄ and ScVO₄, and their energies fell by 1.7 and 1.0 eV. So here the energy at +2 may be too high, and a level too low or missing.", "HSE06 often makes so wide a gap too narrow, by a few tenths of an eV or, in the widest, by over 2 eV, so levels may lie further from one edge or both than is given, and one just inside the true gap may be missed. The edges' error also passes into the formation energies of charged states, and of those with a shallow or localised carrier."]}, "run_times": {"this_property": ["Our DFT code, r²SCAN single point (56 atoms, 12 k-points): 60 s on 4 vCPUs (AMD EPYC).", "Our DFT code, HSE06 single point with band energies (56 atoms, 8 k-points, bands at 1 k-point): 4.8 min on 32 vCPUs (AMD EPYC).", "Our DFT code, r²SCAN single point with band energies (56 atoms, 45 k-points, bands at 4 k-points): 41 s on 16 vCPUs (AMD EPYC).", "Our DFT code, r²SCAN DFPT Γ-point phonons, permittivity and Born charges with their ground state (56 atoms, 12 k-points, further k-points of its own for the field's response): 6.8 min on 16 vCPUs (AMD EPYC).", "pydefect, finite-size charge corrections, 4 runs: 3 s each on 4 vCPUs (AMD EPYC), summing to 12 s.", "Its runs, timed or not, include those on the perfect crystal, and any on an element, but not those behind its hull of competing phases."]}}